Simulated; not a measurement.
{"material": "amorphous SiO₂/largely crystalline HfO₂ with an oxide layer of 75% Tl and 25% Ti", "family": "dipole layers between amorphous silica and largely crystalline hafnia", "design": {"dopant": "Tl", "codopant": "Ti", "share": 25}, "added_cations_1e14_per_cm2": {"Ti": 1.81, "Tl": 5.44}, "method": "Learned potentials made this structure. NEP89 quenched the two films, and PET-MAD relaxed them, and then, with every mass set to 25 u, melted the middle of the stack at 5000 K, held it at 3200 K for 4.5 ps, cooled it to 1400 K in 9 ps and then to 100 K, and relaxed it. r²SCAN at 500 eV (PAW, Γ point, dipole correction) then relaxed it for up to 12 steps, towards 0.12 eV/Å. Atoms tagged 0 stayed where the potentials put them, and those tagged 2 moved as one body. The undoped stacks' and crystalline oxides' values were calculated beforehand in the DFT code, with the same PAW files. A threshold shift is the vacuum step of a blank, which is the same stack with a layer of HfO₂, less this stack's.", "check_against_measurements": "This method missed its check: for six elements, differences between mean shifts were 0.32 V off, where 0.25 was allowed and predicting no change gives 0.44. That supports a large change's direction, and not its size. The other quantities are unchecked. Measured with Ti alone, in other stacks: about +0.25 V for 1 nm of its oxide (Maeng et al., Applied Physics Letters 96, 082905, 2010). No measured shift was compared for Tl.", "limits": "There is no silicon channel, gate metal or fixed charge, and the layer was put at the interface by hand. The potentials have no explicit long-range electrostatics. PET-MAD's energies favour large dipoles more than r²SCAN's do, so it probably exaggerates differences between layers. The slab's free faces can set its gap. The melt's height is fixed by an assumed volume for each oxide, which the added thickness mostly repeats.", "note": "This is one small glass. Its step scatters from glass to glass by 0.6 to 1.2 V, depending on the layer, so only the mean of many is a prediction. A state's shares are as the DFT code divides it among the atoms, and another division would give other shares.", "zero_of_the_shifts": "The blank only adds HfO₂ to HfO₂, which should shift nothing, yet its vacuum step lies 0.26 ± 0.05 V from that of the stack with no layer, for an unknown cause. So the zero of these shifts is unsure by about that much, and those from the blank were mostly more negative than the measured ones.", "threshold_shift_of_all_cells_V": {"mean": -0.962, "standard_error": 0.072, "cells": 125, "mean_from_the_stack_with_no_layer": -0.69}, "r2SCAN": {"vacuum_step_hafnia_less_silica_eV": 0.285, "slab_gap_eV": 3.101, "highest_filled_state_shares": {"Si": 0.0, "O": 0.95, "Hf": 0.05, "Tl": 0.0, "Ti": 0.0}, "lowest_empty_state_shares": {"Si": 0.01, "O": 0.31, "Hf": 0.03, "Tl": 0.59, "Ti": 0.06}, "threshold_shift_V": -1.829, "largest_force_left_eV_per_angstrom": 0.108, "dopants": {"Ti": {"effective_coordination_number": 3.81, "oxygen_bond_angstrom": 1.809, "share_of_its_oxygens_on_Si": 0.14, "share_of_its_oxygens_on_Hf": 0.57}, "Tl": {"effective_coordination_number": 3.2, "oxygen_bond_angstrom": 2.584, "share_of_its_oxygens_on_Si": 0.18, "share_of_its_oxygens_on_Hf": 0.76}}, "Si_O_Si_bridges": 47, "oxygens_on_one_Si": 2, "O_O_bonds": 0}, "structure_from_the_learned_potentials": {"cell_angstrom": [10.5, 10.5, 29.0], "elements": "Si O Si Si Si O O O O Si O O Si O O O O O Si O O Si O O Si Si O Si O Si O O O O Si O O Si O Si O O O Si Si O Si Si Si O Si O O O Si O O O O O O O O Si O O O O O Si O O Hf O Hf O O O O O O Hf O O O Hf Hf O Hf O O Hf Hf Hf O O Hf O Hf O O Hf Hf Hf O Hf O O O Hf O O Hf Hf Hf O O O O O O Hf O O Hf O O O O O O O O O O Hf O O Hf Hf O O O O O O Tl Tl Tl Tl Tl O Tl O O O Ti O Ti", "tags": "000010011100010000011100110110011101101110000110110000111001101111001000221212122212212122222111211121122122221122122121122111222221111112111111111111111111111", "positions_angstrom": [[8.664, 9.329, 6.22], [10.185, 8.838, 6.159], [7.684, 6.596, 6.073], [7.259, 2.282, 8.499], [8.869, 8.537, 11.072], [2.057, 10.131, 6.141], [5.978, 1.662, 7.706], [2.711, 5.471, 11.234], [4.399, 7.339, 11.949], [2.791, 2.375, 9.061], [9.453, 3.037, 5.227], [3.985, 9.291, 7.617], [4.941, 5.082, 6.247], [10.217, 0.136, 9.222], [10.035, 4.465, 7.476], [1.264, 8.725, 8.205], [8.048, 9.364, 7.74], [1.68, 3.224, 8.273], [7.469, 8.053, 8.54], [3.378, 9.666, 12.624], [3.577, 7.288, 9.45], [1.817, 9.834, 12.267], [6.226, 5.941, 5.73], [8.746, 0.332, 5.61], [5.267, 4.352, 9.156], [3.952, 6.367, 10.74], [8.416, 2.32, 7.384], [9.196, 0.814, 10.309], [4.153, 3.19, 9.325], [5.539, 1.998, 6.16], [4.389, 0.881, 5.889], [9.982, 7.15, 14.71], [0.479, 6.115, 12.438], [7.825, 1.394, 9.718], [3.386, 0.126, 6.931], [2.194, 1.966, 10.502], [0.513, 4.928, 9.958], [2.026, 5.938, 6.094], [10.2, 8.175, 10.211], [4.676, 8.957, 11.902], [6.755, 3.707, 9.088], [6.88, 1.986, 5.237], [7.811, 8.13, 5.472], [4.512, 8.522, 8.918], [0.859, 4.606, 8.39], [10.033, 1.973, 11.062], [1.048, 2.094, 11.619], [1.22, 8.806, 6.584], [1.174, 5.054, 11.443], [5.174, 5.352, 10.421], [9.922, 4.499, 5.847], [8.8, 5.603, 5.451], [1.813, 5.718, 7.695], [5.887, 7.891, 8.399], [10.386, 7.427, 13.199], [1.144, 3.605, 12.23], [6.938, 8.78, 15.924], [4.932, 5.23, 7.85], [3.539, 5.602, 5.628], [1.73, 9.669, 10.655], [1.324, 0.858, 12.665], [0.9, 5.006, 5.33], [4.778, 9.387, 10.311], [0.63, 9.315, 9.529], [7.67, 8.04, 10.137], [8.947, 7.765, 12.476], [4.967, 3.49, 5.936], [1.839, 7.519, 5.841], [0.895, 8.71, 13.011], [8.409, 1.913, 5.813], [7.998, 6.759, 7.688], [3.024, 1.074, 8.174], [6.312, 5.248, 22.248], [7.424, 3.498, 21.957], [4.674, 10.491, 19.682], [10.145, 10.496, 21.76], [2.803, 6.966, 18.163], [7.754, 1.749, 23.771], [0.831, 5.531, 16.818], [4.946, 1.746, 23.723], [10.144, 3.491, 21.755], [3.648, 10.496, 23.346], [0.695, 3.272, 18.065], [2.176, 10.495, 21.954], [7.426, 0.001, 21.958], [1.872, 8.842, 18.323], [1.06, 1.746, 22.237], [0.742, 0.228, 18.047], [1.062, 8.746, 22.239], [2.504, 8.747, 23.769], [2.503, 1.748, 23.762], [8.9, 3.496, 23.344], [1.062, 5.244, 22.238], [10.033, 3.471, 19.716], [8.827, 1.81, 19.689], [8.396, 10.077, 18.533], [6.313, 8.75, 22.246], [5.652, 6.969, 17.952], [7.135, 5.366, 18.16], [8.688, 4.625, 19.006], [4.896, 10.499, 21.763], [4.509, 7.0, 19.661], [1.991, 5.078, 18.45], [8.899, 10.498, 23.346], [7.756, 5.247, 23.773], [2.091, 1.801, 18.364], [10.198, 1.747, 23.716], [4.946, 5.247, 23.722], [2.174, 6.996, 21.956], [6.31, 1.749, 22.247], [8.182, 2.041, 16.727], [3.566, 5.206, 19.857], [3.648, 6.995, 23.348], [3.646, 3.496, 23.346], [10.033, 0.049, 19.646], [10.143, 6.995, 21.756], [4.946, 8.746, 23.719], [3.506, 8.781, 19.802], [2.503, 5.246, 23.768], [0.86, 5.051, 20.063], [6.049, 1.724, 20.12], [8.902, 6.996, 23.347], [7.756, 8.752, 23.773], [0.863, 1.704, 20.122], [4.748, 3.512, 19.61], [3.278, 3.552, 17.967], [4.895, 6.996, 21.763], [10.198, 5.244, 23.712], [4.895, 3.496, 21.764], [2.175, 3.498, 21.951], [10.198, 8.741, 23.715], [4.922, 0.361, 15.145], [0.786, 8.965, 20.033], [6.072, 8.741, 19.967], [3.295, 0.012, 18.045], [9.764, 6.678, 16.666], [6.072, 5.3, 20.034], [7.424, 7.0, 21.963], [7.308, 1.564, 18.395], [6.973, 8.689, 18.021], [2.348, 1.537, 16.175], [8.289, 7.187, 18.098], [6.167, 3.45, 18.102], [0.246, 8.203, 17.366], [2.6, 9.048, 16.058], [8.814, 10.129, 11.351], [9.859, 10.349, 15.79], [9.94, 3.32, 15.747], [6.978, 6.414, 14.34], [3.532, 6.92, 15.71], [6.567, 2.726, 15.106], [7.592, 0.647, 14.293], [2.85, 3.528, 15.0], [5.943, 9.227, 12.841], [3.561, 1.781, 19.792], [8.086, 5.343, 16.295], [6.418, 9.945, 14.537], [5.894, 0.086, 18.012], [3.439, 0.1, 16.172]]}, "structure_after_r2SCAN": {"cell_angstrom": [10.5, 10.5, 29.0], "elements": "Si O Si Si Si O O O O Si O O Si O O O O O Si O O Si O O Si Si O Si O Si O O O O Si O O Si O Si O O O Si Si O Si Si Si O Si O O O Si O O O O O O O O Si O O O O O Si O O Hf O Hf O O O O O O Hf O O O Hf Hf O Hf O O Hf Hf Hf O O Hf O Hf O O Hf Hf Hf O Hf O O O Hf O O Hf Hf Hf O O O O O O Hf O O Hf O O O O O O O O O O Hf O O Hf Hf O O O O O O Tl Tl Tl Tl Tl O Tl O O O Ti O Ti", "tags": "000010011100010000011100110110011101101110000110110000111001101111001000221212122212212122222111211121122122221122122121122111222221111112111111111111111111111", "positions_angstrom": [[8.664, 9.329, 6.22], [10.185, 8.838, 6.159], [7.684, 6.596, 6.073], [7.259, 2.282, 8.499], [8.896, 8.55, 11.062], [2.057, 10.131, 6.141], [5.978, 1.662, 7.706], [2.744, 5.489, 11.228], [4.445, 7.401, 11.922], [2.799, 2.381, 9.06], [9.453, 3.037, 5.227], [3.985, 9.291, 7.617], [4.941, 5.082, 6.247], [10.231, 0.164, 9.197], [10.035, 4.465, 7.476], [1.264, 8.725, 8.205], [8.048, 9.364, 7.74], [1.68, 3.224, 8.273], [7.469, 8.053, 8.54], [3.46, 9.75, 12.566], [3.582, 7.291, 9.447], [1.898, 9.896, 12.218], [6.226, 5.941, 5.73], [8.746, 0.332, 5.61], [5.274, 4.359, 9.159], [3.98, 6.395, 10.752], [8.416, 2.32, 7.384], [9.218, 0.834, 10.3], [4.168, 3.189, 9.303], [5.539, 1.998, 6.16], [4.389, 0.881, 5.889], [10.164, 7.275, 14.685], [0.521, 6.162, 12.404], [7.838, 1.412, 9.716], [3.386, 0.126, 6.931], [2.217, 2.0, 10.503], [0.532, 4.948, 9.949], [2.026, 5.938, 6.094], [10.229, 8.204, 10.199], [4.749, 9.018, 11.863], [6.763, 3.716, 9.068], [6.88, 1.986, 5.237], [7.811, 8.13, 5.472], [4.512, 8.522, 8.918], [0.859, 4.606, 8.39], [10.056, 1.995, 11.041], [1.065, 2.13, 11.618], [1.22, 8.806, 6.584], [1.202, 5.084, 11.435], [5.19, 5.364, 10.417], [9.922, 4.499, 5.847], [8.8, 5.603, 5.451], [1.813, 5.718, 7.695], [5.887, 7.891, 8.399], [10.484, 7.495, 13.16], [1.153, 3.64, 12.212], [7.27, 8.977, 15.757], [4.932, 5.23, 7.85], [3.539, 5.602, 5.628], [1.78, 9.73, 10.604], [1.366, 0.893, 12.642], [0.9, 5.006, 5.33], [4.798, 9.426, 10.263], [0.649, 9.349, 9.525], [7.7, 8.03, 10.129], [9.019, 7.804, 12.473], [4.967, 3.49, 5.936], [1.839, 7.519, 5.841], [0.998, 8.752, 12.926], [8.409, 1.913, 5.813], [7.998, 6.759, 7.688], [3.024, 1.074, 8.174], [6.721, 5.466, 22.058], [7.833, 3.717, 21.768], [5.057, 10.702, 19.498], [10.554, 10.714, 21.57], [3.201, 7.18, 18.015], [8.163, 1.968, 23.582], [1.304, 5.731, 16.613], [5.354, 1.964, 23.534], [10.553, 3.71, 21.566], [4.057, 10.714, 23.157], [1.102, 3.488, 17.875], [2.585, 10.713, 21.765], [7.834, 0.219, 21.768], [2.244, 9.044, 18.158], [1.469, 1.964, 22.047], [1.117, 0.431, 17.858], [1.471, 8.964, 22.05], [2.912, 8.965, 23.58], [2.912, 1.966, 23.573], [9.309, 3.714, 23.155], [1.471, 5.463, 22.048], [10.439, 3.702, 19.523], [9.231, 2.054, 19.44], [8.782, 10.276, 18.36], [6.722, 8.968, 22.056], [6.029, 7.167, 17.772], [7.51, 5.566, 18.01], [9.205, 4.916, 18.692], [5.305, 10.717, 21.574], [4.896, 7.222, 19.49], [2.42, 5.272, 18.276], [9.308, 10.716, 23.157], [8.165, 5.465, 23.584], [2.474, 2.006, 18.18], [10.606, 1.965, 23.526], [5.355, 5.465, 23.533], [2.583, 7.214, 21.766], [6.718, 1.967, 22.057], [8.523, 2.165, 16.485], [3.991, 5.403, 19.67], [4.057, 7.213, 23.158], [4.055, 3.714, 23.157], [10.419, 0.275, 19.47], [10.552, 7.213, 21.566], [5.355, 8.964, 23.53], [3.891, 9.004, 19.625], [2.912, 5.464, 23.579], [1.283, 5.262, 19.871], [6.45, 1.932, 19.927], [9.311, 7.214, 23.158], [8.165, 8.97, 23.584], [1.26, 1.924, 19.928], [5.154, 3.704, 19.427], [3.7, 3.744, 17.769], [5.304, 7.214, 21.573], [10.607, 5.462, 23.523], [5.304, 3.714, 21.575], [2.584, 3.716, 21.762], [10.607, 8.959, 23.526], [5.256, 0.564, 14.984], [1.171, 9.19, 19.848], [6.454, 8.948, 19.783], [3.677, 0.215, 17.842], [10.152, 6.79, 16.628], [6.5, 5.497, 19.859], [7.833, 7.218, 21.774], [7.692, 1.749, 18.197], [7.342, 8.896, 17.85], [2.688, 1.752, 15.987], [8.648, 7.402, 17.955], [6.588, 3.651, 17.929], [0.624, 8.354, 17.226], [2.922, 9.237, 15.871], [8.834, 10.141, 11.318], [10.142, 10.48, 15.661], [10.25, 3.54, 15.561], [7.158, 6.545, 14.37], [3.839, 7.1, 15.578], [6.922, 2.855, 14.863], [7.861, 0.75, 14.009], [3.183, 3.789, 14.916], [6.059, 9.31, 12.713], [3.952, 1.984, 19.602], [8.43, 5.513, 16.137], [6.69, 10.078, 14.359], [6.274, 0.284, 17.833], [3.745, 0.296, 15.972]]}, "run_times": ["melt and quench of 2 cells with the learned potential PET-MAD, 64 runs (159 atoms): 1,997 to 5,311 s each on 4 vCPUs (AMD EPYC, Intel Xeon).", "r²SCAN relaxation, 125 runs (159 atoms): 112 to 1,273 s each on 16 vCPUs (AMD EPYC, Intel Xeon).", "HSE06 single point, 4 runs (159 atoms): 459 to 720 s each on 16 vCPUs (AMD EPYC)."]}